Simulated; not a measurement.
{"formula": "ZrIrZn2", "space_group": "Pmmn", "property": "optical response and colour of a metal", "method": {"name": "r²SCAN", "program": "dft", "known_error": "In our tests on 21 metals, its reflectance near 633 nm missed the measured one by 4 percentage points in the median, but by 19 to 28 in copper, TiN and AuAl₂, and in an earlier test by 38 in VN."}, "notes": ["The spectrum is that of independent particles, without local fields or spin–orbit coupling. The free electrons' damping isn't calculated, but taken as 0.1 eV. The transitions between bands are smeared by 0.1 eV, and their lifetimes, which would smooth peaks and dips, are left out.", "A reflectance is a flat surface's at normal incidence, and the colour is that of its mirror reflection in daylight. They and ε are means over polarisations. The film is free-standing and has that mean ε, and the sunlight is AM1.5G. The sphere is far smaller than the wavelength, and a value for a range is a mean over photon energy.", "The lowest plasmon is taken as the first energy at which ε₁ rises through zero with an ε₂ under 2, or under 5 if that zero is sharp. The strongest peak of energy loss can lie far higher. Over 8 eV ε₁ often grazes zero, so the plasmon can be many eV wide, and another zero could have counted. Its energy hasn't been tested against measurement."], "caution": "The crystal's structure or ground state is in some doubt; see the notes after the results.", "values": {"unscreened_plasma_energy_of_free_electrons_eV": 4.23, "least_unscreened_plasma_energy_over_polarisations_eV": 3.89, "polarisation_of_plasmon_and_onset": "along b", "lowest_plasmon_eV": 15.73, "interband_onset_eV": null, "reflectance_percent": {"450 nm": 55, "550 nm": 55, "633 nm": 51, "650 nm": 51}, "permittivity_at_633_nm": {"ε1": 11, "ε2": 24}, "interband_ε2": {"0.5 eV": 15, "0.75 eV": 12, "1 eV": 11, "1.25 eV": 13, "1.5 eV": 22, "2 eV": 24, "3 eV": 16, "5 eV": 13}, "colour_CIELAB": {"L*": 78, "a*": -2, "b*": 0, "C*": 2}, "sunlight_absorbed_by_an_opaque_piece_percent": 48, "daylight_through_a_10_nm_film_percent": 17, "width_of_hyperbolic_range_eV": 0.0, "absorption_of_a_small_sphere_in_water_um2_per_um3": {"400 to 700 nm": 11, "700 to 1350 nm": 4.3}, "mean_interband_ε2_from_800_to_2500_nm": 14}, "structure": {"origin_choice": 2, "cell": {"a": 4.503, "b": 5.747, "c": 4.859}, "sites": [["Zr", "2a", 0.25, 0.25, 0.1275], ["Ir", "2b", 0.25, 0.75, 0.1892], ["Zn", "4e", 0.25, 0.5089, 0.6497]], "relaxed_in": "r²SCAN", "starting_structure": "a calculated one from the Alexandria database"}, "ground_state": {"method": "r²SCAN", "program": "dft", "energy_above_hull_meV_per_atom": 66, "magnetic_order": "none"}, "notes_on_the_results": {"notes": ["The free electrons' plasma energy is 4.23 eV (4.2 along a, 4.6 along b and 3.9 along c). The plasmon is given for light polarised along b, where the crystal conducts best. That polarisation's ε₁ first rises through zero at 1.01 eV, but with an ε₂ of 14 that is too damped to count as a plasmon. The lowest zero that is sharp, or has little loss, is the plasmon at 15.73 eV.", "Up to 8 eV, the mean ε₂ of the transitions between bands has a local peak of 26 at 1.7 eV. For light polarised along b, the ε₂ of the transitions between bands is already over 1 at 0.3 eV, the lowest energy that is looked at, so no onset is given. A clear window, in which it stays under 1 just above the plasmon, is looked for only where the plasmon lies under 5 eV.", "At 633 nm, by axis, ε is 12 + 15i along a, 9.5 + 22i along b and 9.9 + 36i along c. Depending on the polarisation, it reflects 44% along a, 51% along b and 60% along c, a contrast of 15 points by the unrounded values.", "The absorption of a small sphere of it in water has no strong, clear peak between 0.5 and 5 eV, but rises to 38 μm² per μm³ by 5 eV. The sphere's plasmon needs ε₁ near −3.5 and a small ε₂.", "From 2.20 eV to 3.49 eV, ε₁ is negative for one polarisation and positive for another, and that is the widest of several such stretches. But to count as hyperbolic it has to be larger in size than ε₂ in both, and no such range is 0.05 eV wide. Within that stretch it comes nearest at 2.40 eV, where ε is 11 + 18i along a, 4.7 + 26i along b and −6.7 + 26i along c.", "The remaining notes are on the crystal's structure and ground state.", "Started from a learned potential's guess instead, DFT relaxes the crystal into another form, with space group Pmmn and 16.42 Å³ per atom, which is 14 meV per atom lower, and which the energy above the hull doesn't count."]}, "run_times": {"this_property": ["r²SCAN single point with independent-particle optics (8 atoms, 480 k-points, 240-point k-mesh for the optics, 113 bands, k·p interpolation between the k-points): 2.0 min on 4 vCPUs (Intel Xeon)."]}}